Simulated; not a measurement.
{"formula": "La8RuIr2Pd", "space_group": "P2/m", "property": "orbital make-up of the electronic states", "method": {"name": "r²SCAN, with Löwdin's projections of the states", "program": "our DFT code", "known_error": "In our tests on 61 crystals, our DFT code and VASP agreed within 0.05 eV on a centre and 1 point on a share nine times in ten, but another choice of orbitals often changes a share by 10 to 60% of itself, and typically moves a centre by 0.1 eV, or by 0.3 for an early metal's d and 0.7 for a metal's p."}, "notes": ["Our DFT code projects the states on free atoms' orbitals, made orthogonal by Löwdin's method, and our own script averages over energy, so counts and shares are approximate.", "A shell's centre is the mean energy of the middle 80% of its filled states, over all its element's atoms, and its marks are the means around their 10% and 90% points. Its count includes its share of the bonds, so a formally empty shell has one too.", "Energies are from the Fermi level, and states are counted down to −12 eV, or −17 for La 5d. A shell may have gaps between its marks, so its centre is a mean and needn't be a level. Weight in a distant band can pull a mark far out, and the centre too.", "Densities of states are of both spins, and are converged to about 5%, except beside narrow peaks and in dips. Those at the Fermi level are averaged over about 0.1 eV, so beside a steep edge they take in its tail.", "The rest of the states lies in shells that aren't named, such as most elements' outer s, or in no orbital, as between the atoms. Most metals' empty p shells aren't projected on, so their neighbours' counts and shares take in part of that weight.", "The d shell of La is wide enough to take in part of the neighbours' states, so its weight in the filled states and at the Fermi level can be too high.", "The f shell of La is empty in the free atom, so its count is mixed in from other states, and its weight in the filled states and at the Fermi level depends much on the projection.", "These states are calculated without spin–orbit coupling, which would split Ir 5d."], "structure": {"cell": {"a": 6.824, "b": 8.623, "c": 6.854, "beta": 90.6}, "sites": [["La", "2m", 0.2776, 0, 0.6688], ["La", "2n", 0.2857, 0.5, 0.6593], ["La", "4o", 0.2242, 0.239, 0.1656], ["Ru", "1a", 0, 0, 0], ["Ir", "2l", 0.5, 0.2496, 0.5], ["Pd", "1b", 0, 0.5, 0]], "relaxed_in": "r²SCAN", "starting_structure": "a calculated one from the Alexandria database"}, "values": {"filled_shells": {"La 5d": {"electrons_per_atom": 2.0, "centre_eV": -1.95, "lower_mark_eV": -3.7, "upper_mark_eV": -0.3}, "La 4f": {"electrons_per_atom": 0.2, "centre_eV": -2.2, "lower_mark_eV": -3.5, "upper_mark_eV": -0.3}, "Ru 4d": {"electrons_per_atom": 7.4, "centre_eV": -2.17, "lower_mark_eV": -2.9, "upper_mark_eV": -1.6}, "Ir 5d": {"electrons_per_atom": 8.0, "centre_eV": -3.01, "lower_mark_eV": -3.5, "upper_mark_eV": -2.3}, "Pd 4d": {"electrons_per_atom": 9.2, "centre_eV": -3.87, "lower_mark_eV": -4.1, "upper_mark_eV": -3.3}}, "states_at_the_fermi_level_per_eV_per_atom": 0.87, "mean_states_per_eV_per_atom_in_ranges_from_the_fermi_level": {"−1.5 to 0 eV": 0.65, "−0.3 to 0 eV": 0.74, "0 to 0.3 eV": 1.1, "0 to 1.5 eV": 1.49}, "shares_at_the_fermi_level_percent": {"La 5d": 72, "La 4f": 7, "Ir 5d": 2, "Ru 4d": 2, "Pd 4d": 1, "the rest": 17}, "states_at_the_fermi_level_per_eV_per_atom_of_its_element": {"La 5d": 0.93, "La 4f": 0.088, "Ru 4d": 0.19, "Ir 5d": 0.11, "Pd 4d": 0.08}}, "ground_state": {"method": "r²SCAN", "program": "our DFT code", "energy_above_hull_meV_per_atom": 40, "magnetic_order": "none"}, "notes_on_the_results": {"notes": ["Within 1.5 eV of the Fermi level the density of states, per eV and atom and averaged over about 0.1 eV, is highest (1.81) at +0.95 eV. Within 1.5 eV of the Fermi level it is lowest (0.34) at −0.60 eV."]}, "run_times": {"this_property": ["Our DFT code, r²SCAN single point with density of states (12 atoms, 100 k-points, 800-point k-mesh for the density of states): 40 s on 16 vCPUs (AMD EPYC)."]}}